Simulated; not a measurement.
{"formula": "FrKSnS3", "space_group": "C2/m", "property": "Mössbauer parameters", "of": {"nucleus": "119Sn"}, "method": {"name": "r²SCAN+rVV10", "program": "dft", "known_error": "In our tests its isomer shifts missed 27 measured ones by 0.12 mm/s on average, and its splittings were typically a quarter off, and too large for tin(II)."}, "notes": ["The parameters are for atoms at rest. Velocities are for the γ ray of 23.87 keV. The splitting has the sign of eQVzz, for the excited level's tabulated quadrupole moment Q of −132 mb (Stone, IAEA, INDC(NDS)-0833, 2021).", "The isomer shift is against CaSnO₃ or SnO₂, from the density at the nucleus by a straight line that is fitted to the measured shifts of 27 sites. How well it ranks similar crystals hasn't been tested.", "Spin–orbit coupling is left out, which can move the gradients at and beside Sn. In our tests it moved some heavy elements' by next to nothing, and Bi's in Bi₂Se₃ by over half.", "Where the asymmetry is near 1, the signs and Vzz's axis say little.", "The remaining notes are on the crystal's structure and ground state.", "Nearly all the compounds of Fr from which the hull is built are copies of like elements' compounds, so a missing competing phase is likelier than usual.", "The gap in r²SCAN+rVV10 is typically 20 to 30% too narrow, by our tests."], "structure": {"cell": {"a": 14.101, "b": 7.081, "c": 10.151, "beta": 128.35}, "sites": [["Fr", "4i", 0.1912, 0, 0.8208], ["K", "4i", 0.4201, 0, 0.6409], ["Sn", "4i", 0.1322, 0, 0.2003], ["S", "4g", 0, 0.2551, 0], ["S", "4i", 0.1311, 0, 0.4291], ["S", "4i", 0.3209, 0, 0.2592]], "relaxed_in": "r²SCAN+rVV10", "starting_structure": "a guess, made by putting other elements into another crystal's structure, with its cell estimated from like compounds, by learned potentials and a fit to DFT's volumes"}, "values": {"sites": {"Sn": {"isomer_shift_mm_per_s": 1.3, "quadrupole_splitting_mm_per_s": 1.38, "Vzz_1e21_V_per_m2": -14.6, "asymmetry": 0.95, "Vzz_axis": "at 28° to its shortest bond (to S)"}}}, "ground_state": {"method": "r²SCAN+rVV10", "program": "dft", "energy_above_hull_meV_per_atom": 0, "magnetic_order": "none"}, "notes_on_the_results": {"notes": ["By Löwdin's projections, Sn's valence shell holds 1.15 s and 2.04 p electrons, of which the p orbital along the axis of Vzz holds 0.71 electrons, and the two across it 0.66 each on average. These counts move charge from anions to cations, so they compare only between sites with like neighbours, and to about 0.03 electron. In our tests an imbalance of under 0.2 electron followed the gradient poorly. In a few test crystals an s electron was worth about +3.6 mm/s of shift, and a p electron −0.4.", "The remaining notes are on the crystal's structure and ground state.", "The crystal's relaxation began in space group P-1 with 12 atoms in the primitive cell, and ended within 0.03 Å of the higher symmetry of space group C2/m."]}, "run_times": {"this_property": ["r²SCAN+rVV10 single point with electric field gradients (12 atoms, 120 k-points): 9 s on 16 vCPUs (AMD EPYC).", "r²SCAN+rVV10 single point (12 atoms, 120 k-points): 28 s on 16 vCPUs (Intel Xeon).", "Together these used 9.9 vCPU-minutes."]}}